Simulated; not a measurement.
{"molecule": "GeH3(NH2)", "what": "How aminogermane ionises, takes up an electron and breaks into ions, in the gas", "formula": "H5GeN", "ligands": {"NH2": "amido"}, "about": "Each species is calculated as one molecule in vacuum, in its lowest form found. Molecules are chosen to fill series, and some have never been made.", "series": ["The ions of MH3(NH2), in the gas", "The ions of Ge(NH2)X3, in the gas", "The ions of GeH3X, in the gas", "The ions of GeHₙ(NH2), in the gas", "The ions of GeH₄₋ₙ(NH2)ₙ, in the gas", "Ions by the loss of H from MH3(NH2), in the gas", "Ions by the loss of X from Ge(NH2)X3, in the gas", "Ions by the loss of H from GeH3X, in the gas", "Ions by the loss of H from GeHₙ(NH2), in the gas", "Ions by the loss of H from GeH₄₋ₙ(NH2)ₙ, in the gas", "Ions by the loss of NH2 from MH3(NH2), in the gas", "Ions by the loss of NH2 from Ge(NH2)X3, in the gas", "Ions by the loss of X from GeH3X, in the gas", "Ions by the loss of NH2 from GeHₙ(NH2), in the gas", "Ions by the loss of NH2 from GeH₄₋ₙ(NH2)ₙ, in the gas"], "method": {"program": "PySCF 2.15.1, with density fitting. Our own code converges most of its orbitals, by direct minimisation, moves the atoms, and does some of its sums in a faster order.", "structures": "Relaxed in ωB97X-D3(BJ) and def2-TZVP (def2-SVP on C and H past 12 atoms), with core potentials beyond Kr, and with diffuse s and p functions for an anion. Differences of its forces gave the harmonic vibrations. Hirshfeld's charges and spins rest on spherical, spin-restricted Hartree–Fock atoms in their ground configurations, with fractional fillings.", "search": "A neutral's shapes, conformers and spins were searched with the learned potential OrbMol-v2, and then with DFT. Each ion was relaxed in its likely spins, first in def2-SVP, from the neutral's structure, from forms that the potential proposed and, with up to 8 atoms, from stretched and bent ones. It's the lowest form that any start reached, even if its bonds changed. Other isomers weren't searched for, and may lie lower.", "energies": "Differences of single points on those structures, with all electrons and scalar relativity (X2C), in x2c-TZVPPall with diffuse s, p and d functions (on H, x2c-TZVPall with a diffuse s). Each electronic state is the lowest found in ωB97X-D3(BJ), and the other methods start from it. Open shells are unrestricted, and so is a singlet where that was found to lower it. The main method is ωB97M-V, whose VV10 term is added after convergence, and B2GP-PLYP is a double hybrid. Each species has the spin that is lowest in ωB97M-V, unless all three other functionals put another lower. PBE0, and r²SCAN more so, tend to spread a hole or an extra electron too widely, which makes such ions too stable. An anion counts only if it holds its electron, in ωB97M-V and at its own structure, since the energy of one that doesn't depends on the basis.", "CCSD(T)": "On BHandHLYP's determinant of the same state, in x2c-QZVPPall with diffuse s to f functions (on H, x2c-TZVPPall with diffuse s and p). The empty orbitals are cut to the natural ones with fillings over about 10⁻⁴, and MP2 adds the rest. The valence is correlated, with the outer core of groups 1 to 12 and the filled d shell of groups 13 and 14. It isn't extrapolated to a complete basis.", "shared_terms": "Every method's value includes the same spin–orbit shift, from two-component X2C with Boettger's screening, in a split-valence basis, with 30% exact and 70% non-collinear Slater exchange, whose spin part is scaled where a transition metal's spin would otherwise change. In tests that scaling itself lowered a state by up to 0.14 eV (2% of an ionisation energy), and which states had it isn't recorded. The shift can also miss much of a degenerate level's lowering, which matters most in small radicals of heavy metals. Adiabatic values and thresholds are for 0 K, with the same unscaled zero-point energies. Vertical ones have none. An affinity is positive where the anion lies below the neutral.", "neutrals_whose_search_was_refined_in_PBE0-D3(BJ)_in_dft": ["GeH3(NH2)", "GeH2(NH2)", "GeH3", "NH2"]}, "checks_against_measurements": ["On 58 measured vertical ionisation energies of main-group molecules (all closed-shell, and mostly halides, hydrides and organics), ωB97M-V is off by a mean of 0.14 eV (1.3%), which passes the limit of 3% that was set beforehand, as do its trends. It had no case like this one, so this counts as unchecked.", "On 34 measured adiabatic ionisation energies of main-group molecules (mostly small hydrides, halides and alkyls, and none of Ga, In, Sn or Zn), ωB97M-V is off by a mean of 0.16 eV (1.6%), which passes the limit of 3% that was set beforehand, as do its trends. It had no case like this one, so this counts as unchecked.", "On 16 measured thresholds of dissociative ionisation (of halomethanes, three hydrides and three carbonyls), ωB97M-V is off by a mean of 0.25 eV (2.1%), which passes the limit of 3% that was set beforehand, as do its trends. It had no case like this one, so this counts as unchecked.", "Vertical affinities and the other thresholds have no check of their own."], "check_of_the_search": "120 of these molecules, of up to 25 atoms, were drawn at random and calculated again from other starts, with twice the search. Of 63 main-group ones, 59 kept their ionisation energies and adiabatic affinity within 0.05 eV (about 0.5% of an ionisation energy), and in 1 a value changed by over 0.2 eV or only one search found the ion. Of 57 with a transition metal, 54 kept their ionisation energies and adiabatic affinity within 0.05 eV (about 0.5% of an ionisation energy), and in none a value changed by over 0.2 eV or only one search found the ion.", "check_in_a_second_code": "Psi4 1.11 repeated ωB97M-V's single points for 56 small molecules drawn at random, from its own first guess and with no search for the electronic state. Of 99 adiabatic ionisation energies and affinities, 88 agree within 0.02 eV (about 0.2% of an ionisation energy, or 1% of an affinity), and 9 differ by over 0.1 eV. In 8 of those Psi4's total energies are the higher, as they would be if it stopped in a higher state. The median difference is 0.3 meV. ", "ionisation": {"vertical_ionisation_energy": {"eV": {"ωB97M-V": 9.79, "PBE0-D3(BJ)": 9.62, "r²SCAN-D4": 9.51, "B2GP-PLYP-D3(BJ)": 9.78, "CCSD(T)": 9.84}, "agreement": "They agree on its sign, and span 0.33 eV (3% of ωB97M-V's).", "of_which_eV": {"spin–orbit": 0.0}}, "adiabatic_ionisation_energy": {"eV": {"ωB97M-V": 9.06, "PBE0-D3(BJ)": 8.95, "r²SCAN-D4": 8.88, "B2GP-PLYP-D3(BJ)": 9.02, "CCSD(T)": 9.12}, "agreement": "They agree on its sign, and span 0.24 eV (3% of ωB97M-V's).", "of_which_eV": {"zero-point": -0.04, "spin–orbit": 0.0}}, "the_ion's_relaxation_from_the_neutral's_structure_in_ωB97M-V_eV": -0.69, "the_orbital_that_is_emptied_in_ωB97M-V": {"percent_on": {"N 2p": 79, "H 1s": 15}, "rms_radius_Å": 1.5, "without_that_electron_it_is_a": "doublet"}}, "attachment": {"notes": ["At the neutral's structure, GeH3(NH2)⁻ isn't bound in these calculations, so no vertical affinity is given.", "No form of GeH3(NH2)⁻ was found that holds its electron and lies less than 1 eV above GeH3(NH2), in ωB97X-D3(BJ) and without zero-point energy."]}, "breaking": {"a_threshold_is": "The least energy that an electron has to bring, for two parts at rest in their lowest forms. An ion can appear later than that, since no barrier or rate of breaking is calculated, and attachment happens only at the molecule's resonances, which aren't calculated either. A negative threshold means that the step gives out energy. To break a bond into neutrals or an ion pair, an electron usually has to excite the molecule first, which can take several eV more than the energy given. Only the breaks that are listed were calculated, and another, such as one within a ligand or the loss of H2 or HX, may need less.", "breaks": [{"parts": [{"species": "GeH2(NH2)", "name": "amidodihydridogermanium", "spins": {"GeH2(NH2)": "doublet", "GeH2(NH2)⁺": "singlet", "GeH2(NH2)⁻": "singlet"}, "in_ωB97M-V_eV": {"adiabatic ionisation energy": 6.81, "adiabatic electron affinity": 1.4}}, {"species": "H", "name": "hydrogen atom", "spins": {"H": "doublet", "H⁺": "singlet", "H⁻": "singlet"}, "in_ωB97M-V_eV": {"adiabatic ionisation energy": 13.45, "adiabatic electron affinity": 0.76}}], "thresholds": [{"bond dissociation energy at 0 K": "GeH3(NH2) → GeH2(NH2) + H", "eV": {"ωB97M-V": 3.4, "PBE0-D3(BJ)": 3.28, "r²SCAN-D4": 3.27, "B2GP-PLYP-D3(BJ)": 3.37, "CCSD(T)": 3.48}, "agreement": "They agree on its sign, and span 0.21 eV (6% of ωB97M-V's).", "of_which_eV": {"zero-point": -0.25, "spin–orbit": 0.0}}, {"dissociative ionisation": "e⁻ + GeH3(NH2) → GeH2(NH2)⁺ + H + 2 e⁻", "eV": {"ωB97M-V": 10.21, "PBE0-D3(BJ)": 10.17, "r²SCAN-D4": 10.25, "B2GP-PLYP-D3(BJ)": 10.15, "CCSD(T)": 10.28}, "agreement": "They agree on its sign, and span 0.13 eV (1% of ωB97M-V's).", "of_which_eV": {"zero-point": -0.2, "spin–orbit": 0.0}, "dissociation_energy_of_GeH3(NH2)⁺_into_these_in_ωB97M-V_eV": 1.15}, {"dissociative ionisation": "e⁻ + GeH3(NH2) → GeH2(NH2) + H⁺ + 2 e⁻", "eV": {"ωB97M-V": 16.85, "PBE0-D3(BJ)": 16.92, "r²SCAN-D4": 16.88, "B2GP-PLYP-D3(BJ)": 16.95, "CCSD(T)": 17.08}, "agreement": "They agree on its sign, and span 0.23 eV (1% of ωB97M-V's).", "of_which_eV": {"zero-point": -0.25, "spin–orbit": 0.0}, "dissociation_energy_of_GeH3(NH2)⁺_into_these_in_ωB97M-V_eV": 7.8}, {"dissociative attachment": "e⁻ + GeH3(NH2) → GeH2(NH2)⁻ + H", "eV": {"ωB97M-V": 2.0, "PBE0-D3(BJ)": 1.98, "r²SCAN-D4": 1.98, "B2GP-PLYP-D3(BJ)": 2.06, "CCSD(T)": 2.07}, "agreement": "They agree on its sign, and span 0.09 eV (4% of ωB97M-V's).", "of_which_eV": {"zero-point": -0.31, "spin–orbit": 0.0}}, {"dissociative attachment": "e⁻ + GeH3(NH2) → GeH2(NH2) + H⁻", "eV": {"ωB97M-V": 2.64, "PBE0-D3(BJ)": 2.7, "r²SCAN-D4": 2.6, "B2GP-PLYP-D3(BJ)": 2.86, "CCSD(T)": 2.76}, "agreement": "They agree on its sign, and span 0.26 eV (10% of ωB97M-V's).", "of_which_eV": {"zero-point": -0.25, "spin–orbit": 0.0}}, {"ion pair": "e⁻ + GeH3(NH2) → GeH2(NH2)⁺ + H⁻ + e⁻", "eV": {"ωB97M-V": 9.45, "PBE0-D3(BJ)": 9.59, "r²SCAN-D4": 9.57, "B2GP-PLYP-D3(BJ)": 9.64, "CCSD(T)": 9.56}, "agreement": "They agree on its sign, and span 0.19 eV (2% of ωB97M-V's).", "of_which_eV": {"zero-point": -0.2, "spin–orbit": 0.0}}]}, {"parts": [{"species": "GeH3", "name": "germyl radical", "spins": {"GeH3": "doublet", "GeH3⁺": "singlet", "GeH3⁻": "singlet"}, "in_ωB97M-V_eV": {"adiabatic ionisation energy": 7.9, "adiabatic electron affinity": 1.63}}, {"species": "NH2", "name": "amino radical", "spins": {"NH2": "doublet", "NH2⁺": "triplet", "NH2⁻": "singlet"}, "in_ωB97M-V_eV": {"adiabatic ionisation energy": 11.11, "adiabatic electron affinity": 0.67}}], "thresholds": [{"bond dissociation energy at 0 K": "GeH3(NH2) → GeH3 + NH2", "eV": {"ωB97M-V": 3.52, "PBE0-D3(BJ)": 3.43, "r²SCAN-D4": 3.31, "B2GP-PLYP-D3(BJ)": 3.54, "CCSD(T)": 3.56}, "agreement": "They agree on its sign, and span 0.25 eV (7% of ωB97M-V's).", "of_which_eV": {"zero-point": -0.26, "spin–orbit": 0.0}}, {"dissociative ionisation": "e⁻ + GeH3(NH2) → GeH3⁺ + NH2 + 2 e⁻", "eV": {"ωB97M-V": 11.42, "PBE0-D3(BJ)": 11.44, "r²SCAN-D4": 11.46, "B2GP-PLYP-D3(BJ)": 11.44, "CCSD(T)": 11.54}, "agreement": "They agree on its sign, and span 0.12 eV (1% of ωB97M-V's).", "of_which_eV": {"zero-point": -0.24, "spin–orbit": 0.0}, "dissociation_energy_of_GeH3(NH2)⁺_into_these_in_ωB97M-V_eV": 2.36}, {"dissociative ionisation": "e⁻ + GeH3(NH2) → GeH3 + NH2⁺ + 2 e⁻", "eV": {"ωB97M-V": 14.63, "PBE0-D3(BJ)": 14.53, "r²SCAN-D4": 14.39, "B2GP-PLYP-D3(BJ)": 14.62, "CCSD(T)": 14.69}, "agreement": "They agree on its sign, and span 0.30 eV (2% of ωB97M-V's).", "of_which_eV": {"zero-point": -0.33, "spin–orbit": 0.0}, "dissociation_energy_of_GeH3(NH2)⁺_into_these_in_ωB97M-V_eV": 5.57}, {"dissociative attachment": "e⁻ + GeH3(NH2) → GeH3⁻ + NH2", "eV": {"ωB97M-V": 1.89, "PBE0-D3(BJ)": 1.86, "r²SCAN-D4": 1.73, "B2GP-PLYP-D3(BJ)": 2.01, "CCSD(T)": 1.95}, "agreement": "They agree on its sign, and span 0.28 eV (15% of ωB97M-V's).", "of_which_eV": {"zero-point": -0.32, "spin–orbit": 0.0}}, {"dissociative attachment": "e⁻ + GeH3(NH2) → GeH3 + NH2⁻", "eV": {"ωB97M-V": 2.85, "PBE0-D3(BJ)": 2.89, "r²SCAN-D4": 2.78, "B2GP-PLYP-D3(BJ)": 2.89, "CCSD(T)": 2.84}, "agreement": "They agree on its sign, and span 0.11 eV (4% of ωB97M-V's).", "of_which_eV": {"zero-point": -0.28, "spin–orbit": 0.0}}, {"ion pair": "e⁻ + GeH3(NH2) → GeH3⁺ + NH2⁻ + e⁻", "eV": {"ωB97M-V": 10.75, "PBE0-D3(BJ)": 10.9, "r²SCAN-D4": 10.93, "B2GP-PLYP-D3(BJ)": 10.79, "CCSD(T)": 10.81}, "agreement": "They agree on its sign, and span 0.18 eV (2% of ωB97M-V's).", "of_which_eV": {"zero-point": -0.25, "spin–orbit": 0.0}}]}], "notes": ["In ωB97M-V the lowest dissociative ionisation here is e⁻ + GeH3(NH2) → GeH2(NH2)⁺ + H + 2 e⁻, at 10.21 eV. It's the lowest in the other methods too.", "In ωB97M-V the lowest dissociative attachment here is e⁻ + GeH3(NH2) → GeH3⁻ + NH2, at 1.89 eV. It's the lowest in the other methods too."]}, "structures": [{"species": "GeH3(NH2)", "spin": "singlet", "in_ωB97X-D3(BJ)": {"parts": [{"part": "Ge", "count": 1, "Hirshfeld_charge_e": 0.33}, {"part": "H", "count": 1, "distances_Å": {"Ge–H": 1.544}, "Hirshfeld_charge_e": -0.07}, {"part": "H", "count": 2, "distances_Å": {"Ge–H": 1.533}, "Hirshfeld_charge_e": -0.06}, {"part": "NH2", "count": 1, "distances_Å": {"Ge–N": 1.843}, "Hirshfeld_charge_e": -0.13}], "angles_degrees": {"H–Ge–H": [109, 111], "H–Ge–N": [107, 114]}, "zero_point_energy_eV": 1.342, "harmonic_wavenumbers_cm⁻¹": "171 535 585 653 712 877 902 909 947 1597 2136 2196 2196 3572 3660", "atoms_Å": "Ge 0.000 0.000 0.000; H -0.271 -1.327 -0.742; H -1.318 0.772 0.130; H 0.595 -0.315 1.377; N 1.191 1.111 -0.862; H 0.879 1.428 -1.770; H 2.120 0.726 -0.961"}}, {"species": "GeH3(NH2)⁺", "spin": "doublet", "⟨S²⟩_in_ωB97M-V": 0.75, "starts_relaxed": {"by the learned potential": 24, "by DFT": 8}, "in_ωB97X-D3(BJ)": {"parts": [{"part": "Ge", "count": 1, "Hirshfeld_charge_e": 0.52, "Hirshfeld_spin": 0.04}, {"part": "H", "count": 2, "distances_Å": {"Ge–H": 1.517}, "Hirshfeld_charge_e": 0.01, "Hirshfeld_spin": 0.01}, {"part": "H", "count": 1, "distances_Å": {"Ge–H": 1.524}, "Hirshfeld_charge_e": 0.01, "Hirshfeld_spin": 0.04}, {"part": "NH2", "count": 1, "distances_Å": {"Ge–N": 1.978}, "Hirshfeld_charge_e": 0.46, "Hirshfeld_spin": 0.91}], "angles_degrees": {"H–Ge–H": [116, 118], "H–Ge–N": [98, 101]}, "zero_point_energy_eV": 1.3, "harmonic_wavenumbers_cm⁻¹": "79 441 495 514 753 775 839 860 866 1555 2234 2274 2291 3452 3550", "atoms_Å": "Ge 0.000 0.000 0.000; H 0.424 -1.403 -0.389; H -1.459 0.379 -0.163; H 0.727 0.616 1.189; N 0.838 1.067 -1.439; H 0.473 1.963 -1.774; H 1.708 0.808 -1.910"}}], "run_times": ["ωB97X-D3(BJ) relaxations of a neutral species, with its vibrations, and its single points in four functionals and with spin–orbit coupling, and its ions at that structure, its Hartree–Fock orbitals and its dipole in small fields, in PySCF, 5 runs (1 to 7 atoms): 6 to 154 s each on 4 vCPUs (AMD EPYC).", "CCSD(T) in a quadruple-zeta basis, in PySCF, 5 runs (6 to 7 atoms): 23 to 155 s each on 8 vCPUs (AMD EPYC, Intel Xeon).", "search over the ions' shapes, conformers and spins, with the learned potential OrbMol-v2, 4 runs (3 to 7 atoms): 16 to 30 s each on 4 vCPUs (AMD EPYC).", "ωB97X-D3(BJ) relaxations of a cation, with its vibrations, and its single points in four functionals and with spin–orbit coupling, in PySCF, 5 runs (1 to 7 atoms): 4 to 185 s each on 4 vCPUs (AMD EPYC).", "ωB97X-D3(BJ) relaxations of an anion, in PySCF (7 atoms): 243 s on 4 vCPUs (AMD EPYC).", "ωB97X-D3(BJ) relaxations of an anion, with its vibrations, and its single points in four functionals and with spin–orbit coupling, in PySCF, 4 runs (1 to 6 atoms): 4 to 175 s each on 4 vCPUs (AMD EPYC).", "CCSD(T) in a quadruple-zeta basis, in PySCF, 9 runs (1 to 4 atoms): 4 to 35 s each on 4 vCPUs (AMD EPYC)."]}